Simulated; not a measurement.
{"series": "Wet etching by water, with 3 further water molecules: Si–SiH₃, with H or F on the centre", "what_changes": "the number of F groups on the centre", "about": "These values are gathered from the members' own records, and the series may have further members that aren't given here. A pair of members is compared in the methods that have both. The methods disagree on it if two put it in opposite orders, each by more than any stated margin, and it's otherwise too close to tell if one is within that margin. Signs are counted likewise. A percentage is null where the mean size is within the margin. Agreement between methods doesn't show that they're right.", "quantities": [{"quantity": "the free-energy barrier at 25 °C, in kJ/mol, as the largest rise from the separate reactants, their complex or an intermediate", "methods_and_checks": ["Each cluster is a free molecule, whose name gives the bond that breaks after a dash, or as atoms 1 and 2 of its SMILES, and one step's rate isn't a film's etch rate. The functionals' values are def2-TZVPD single points by PySCF 2.15.1, in SMD water unless another continuum is named, on B3LYP-D4's structures, which a learned potential proposed, and with B3LYP-D4's vibrations. Any CCSD(T) is Psi4 1.11's DLPNO, with MP2's correction to the basis limit and ωB97M-V's solvation. The separate reactants are the cluster alone, and the etchant with its waters, each at 1 mol/L but for water, which is pure. Every method's barrier is along the path whose top is the lowest found by ωB97M-V, though it may start from a minimum beside that path, and every method's highest free energy is on that same path, which needn't be the lowest by the other methods. These calculations missed their check against measurements. ωB97M-V's barriers are 13 kJ/mol (17%) off on average for molecules in water, and order 49 of 53 clearly different pairs rightly, but its differences are about as far off as the measured ones are large. Against films' etch rates it's 27 kJ/mol (30%) off for Si, Ge and their compounds, and 44 (54%) too low for metals' oxides. It orders only 24 of 35 clear pairs of films rightly, and wrongly makes nitride faster than silica in dilute HF, and Ge slower than Si in H₂O₂."], "members": [{"member": "SiH₃–SiH₃", "note": "Direct.", "ωB97M-V": 132.0, "PBE0-D3(BJ)": 127.3, "r²SCAN-D4": 124.6, "LC-ωPBE-D3(BJ)": 141.9, "CCSD(T)": 149.2, "ωB97M-V in C-PCM": 143.1}, {"member": "SiH₂F–SiH₃", "note": "Associative. Its record lists a doubt.", "ωB97M-V": 91.8, "PBE0-D3(BJ)": 89.1, "r²SCAN-D4": 84.0, "LC-ωPBE-D3(BJ)": 104.5, "CCSD(T)": 107.2, "ωB97M-V in C-PCM": 102.8}, {"member": "SiHF₂–SiH₃", "note": "Associative.", "ωB97M-V": 84.0, "PBE0-D3(BJ)": 80.4, "r²SCAN-D4": 73.2, "LC-ωPBE-D3(BJ)": 96.0, "CCSD(T)": 100.3, "ωB97M-V in C-PCM": 97.3}, {"member": "SiF₃–SiH₃", "note": "Associative.", "ωB97M-V": 99.2, "PBE0-D3(BJ)": 96.1, "r²SCAN-D4": 87.8, "LC-ωPBE-D3(BJ)": 112.7, "CCSD(T)": 115.0, "ωB97M-V in C-PCM": 114.6}], "agreement": {"margin": 4.0, "all methods": {"on_each_member's_sign": {"agree": 4, "disagree": 0}, "on_each_pair's_order": {"agree": 5, "disagree": 0, "too_close_to_tell": 1}}, "PBE0-D3(BJ) against ωB97M-V": {"on_each_member's_sign": {"agree": 4, "disagree": 0}, "on_each_pair's_order": {"agree": 6, "disagree": 0}, "mean_difference": -3.53, "mean_absolute_difference_as_percent_of_the_mean_size": 3.5, "mean_absolute_difference_in_changes_between_members_as_percent_of_their_mean_size": 4.3}, "r²SCAN-D4 against ωB97M-V": {"on_each_member's_sign": {"agree": 4, "disagree": 0}, "on_each_pair's_order": {"agree": 5, "disagree": 0, "too_close_to_tell": 1}, "mean_difference": -9.35, "mean_absolute_difference_as_percent_of_the_mean_size": 9.2, "mean_absolute_difference_in_changes_between_members_as_percent_of_their_mean_size": 9.9}, "LC-ωPBE-D3(BJ) against ωB97M-V": {"on_each_member's_sign": {"agree": 4, "disagree": 0}, "on_each_pair's_order": {"agree": 6, "disagree": 0}, "mean_difference": 12.0, "mean_absolute_difference_as_percent_of_the_mean_size": 11.8, "mean_absolute_difference_in_changes_between_members_as_percent_of_their_mean_size": 7.6}, "CCSD(T) against ωB97M-V": {"on_each_member's_sign": {"agree": 4, "disagree": 0}, "on_each_pair's_order": {"agree": 6, "disagree": 0}, "mean_difference": 16.2, "mean_absolute_difference_as_percent_of_the_mean_size": 15.9, "mean_absolute_difference_in_changes_between_members_as_percent_of_their_mean_size": 3.9}, "ωB97M-V in C-PCM against ωB97M-V": {"on_each_member's_sign": {"agree": 4, "disagree": 0}, "on_each_pair's_order": {"agree": 6, "disagree": 0}, "mean_difference": 12.7, "mean_absolute_difference_as_percent_of_the_mean_size": 12.5, "mean_absolute_difference_in_changes_between_members_as_percent_of_their_mean_size": 10.2}}}, {"quantity": "the path's highest free energy above the separate reactants at 25 °C, in kJ/mol", "methods_and_checks": ["Each cluster is a free molecule, whose name gives the bond that breaks after a dash, or as atoms 1 and 2 of its SMILES, and one step's rate isn't a film's etch rate. The functionals' values are def2-TZVPD single points by PySCF 2.15.1, in SMD water unless another continuum is named, on B3LYP-D4's structures, which a learned potential proposed, and with B3LYP-D4's vibrations. Any CCSD(T) is Psi4 1.11's DLPNO, with MP2's correction to the basis limit and ωB97M-V's solvation. The separate reactants are the cluster alone, and the etchant with its waters, each at 1 mol/L but for water, which is pure. Every method's barrier is along the path whose top is the lowest found by ωB97M-V, though it may start from a minimum beside that path, and every method's highest free energy is on that same path, which needn't be the lowest by the other methods. These calculations missed their check against measurements. ωB97M-V's barriers are 13 kJ/mol (17%) off on average for molecules in water, and order 49 of 53 clearly different pairs rightly, but its differences are about as far off as the measured ones are large. Against films' etch rates it's 27 kJ/mol (30%) off for Si, Ge and their compounds, and 44 (54%) too low for metals' oxides. It orders only 24 of 35 clear pairs of films rightly, and wrongly makes nitride faster than silica in dilute HF, and Ge slower than Si in H₂O₂."], "members": [{"member": "SiH₃–SiH₃", "ωB97M-V": 132.0, "PBE0-D3(BJ)": 127.3, "r²SCAN-D4": 124.6, "LC-ωPBE-D3(BJ)": 141.9, "CCSD(T)": 149.2, "ωB97M-V in C-PCM": 143.1}, {"member": "SiH₂F–SiH₃", "ωB97M-V": 91.8, "PBE0-D3(BJ)": 89.1, "r²SCAN-D4": 84.0, "LC-ωPBE-D3(BJ)": 104.5, "CCSD(T)": 107.2, "ωB97M-V in C-PCM": 102.8}, {"member": "SiHF₂–SiH₃", "ωB97M-V": 84.0, "PBE0-D3(BJ)": 80.4, "r²SCAN-D4": 73.2, "LC-ωPBE-D3(BJ)": 96.0, "CCSD(T)": 100.3, "ωB97M-V in C-PCM": 97.3}, {"member": "SiF₃–SiH₃", "ωB97M-V": 99.2, "PBE0-D3(BJ)": 96.1, "r²SCAN-D4": 87.8, "LC-ωPBE-D3(BJ)": 112.7, "CCSD(T)": 115.0, "ωB97M-V in C-PCM": 114.6}], "agreement": {"margin": 4.0, "all methods": {"on_each_member's_sign": {"agree": 4, "disagree": 0}, "on_each_pair's_order": {"agree": 5, "disagree": 0, "too_close_to_tell": 1}}, "PBE0-D3(BJ) against ωB97M-V": {"on_each_member's_sign": {"agree": 4, "disagree": 0}, "on_each_pair's_order": {"agree": 6, "disagree": 0}, "mean_difference": -3.53, "mean_absolute_difference_as_percent_of_the_mean_size": 3.5, "mean_absolute_difference_in_changes_between_members_as_percent_of_their_mean_size": 4.3}, "r²SCAN-D4 against ωB97M-V": {"on_each_member's_sign": {"agree": 4, "disagree": 0}, "on_each_pair's_order": {"agree": 5, "disagree": 0, "too_close_to_tell": 1}, "mean_difference": -9.35, "mean_absolute_difference_as_percent_of_the_mean_size": 9.2, "mean_absolute_difference_in_changes_between_members_as_percent_of_their_mean_size": 9.9}, "LC-ωPBE-D3(BJ) against ωB97M-V": {"on_each_member's_sign": {"agree": 4, "disagree": 0}, "on_each_pair's_order": {"agree": 6, "disagree": 0}, "mean_difference": 12.0, "mean_absolute_difference_as_percent_of_the_mean_size": 11.8, "mean_absolute_difference_in_changes_between_members_as_percent_of_their_mean_size": 7.6}, "CCSD(T) against ωB97M-V": {"on_each_member's_sign": {"agree": 4, "disagree": 0}, "on_each_pair's_order": {"agree": 6, "disagree": 0}, "mean_difference": 16.2, "mean_absolute_difference_as_percent_of_the_mean_size": 15.9, "mean_absolute_difference_in_changes_between_members_as_percent_of_their_mean_size": 3.9}, "ωB97M-V in C-PCM against ωB97M-V": {"on_each_member's_sign": {"agree": 4, "disagree": 0}, "on_each_pair's_order": {"agree": 6, "disagree": 0}, "mean_difference": 12.7, "mean_absolute_difference_as_percent_of_the_mean_size": 12.5, "mean_absolute_difference_in_changes_between_members_as_percent_of_their_mean_size": 10.2}}}, {"quantity": "the free energy of the whole reaction with the neutral reagent, between separate molecules with no explicit water at 25 °C, in kJ/mol", "methods_and_checks": ["Each cluster is a free molecule, whose name gives the bond that breaks after a dash, or as atoms 1 and 2 of its SMILES, and one step's rate isn't a film's etch rate. The functionals' values are def2-TZVPD single points by PySCF 2.15.1, in SMD water unless another continuum is named, on B3LYP-D4's structures, which a learned potential proposed, and with B3LYP-D4's vibrations. Any CCSD(T) is Psi4 1.11's DLPNO, with MP2's correction to the basis limit and ωB97M-V's solvation. The separate reactants are the cluster alone, and the etchant with its waters, each at 1 mol/L but for water, which is pure.", "Against eight measured equilibria, ωB97M-V's net reactions are 28 kJ/mol (109%) too favourable for the four in which HF replaces a borate's OH, and 6 (47%) off on average for the rest."], "members": [{"member": "SiH₃–SiH₃", "ωB97M-V": -83.8, "PBE0-D3(BJ)": -62.8, "r²SCAN-D4": -75.6, "LC-ωPBE-D3(BJ)": -70.0, "CCSD(T)": -78.4, "ωB97M-V in C-PCM": -87.9}, {"member": "SiH₂F–SiH₃", "ωB97M-V": -121.2, "PBE0-D3(BJ)": -100.6, "r²SCAN-D4": -114.8, "LC-ωPBE-D3(BJ)": -107.1, "CCSD(T)": -116.6, "ωB97M-V in C-PCM": -125.6}, {"member": "SiHF₂–SiH₃", "ωB97M-V": -135.7, "PBE0-D3(BJ)": -116.3, "r²SCAN-D4": -131.2, "LC-ωPBE-D3(BJ)": -121.9, "CCSD(T)": -132.5, "ωB97M-V in C-PCM": -140.3}, {"member": "SiF₃–SiH₃", "ωB97M-V": -119.7, "PBE0-D3(BJ)": -102.6, "r²SCAN-D4": -118.1, "LC-ωPBE-D3(BJ)": -106.5, "CCSD(T)": -119.0, "ωB97M-V in C-PCM": -124.4}], "agreement": {"margin": 4.0, "all methods": {"on_each_member's_sign": {"agree": 4, "disagree": 0}, "on_each_pair's_order": {"agree": 5, "disagree": 0, "too_close_to_tell": 1}}, "PBE0-D3(BJ) against ωB97M-V": {"on_each_member's_sign": {"agree": 4, "disagree": 0}, "on_each_pair's_order": {"agree": 5, "disagree": 0, "too_close_to_tell": 1}, "mean_difference": 19.5, "mean_absolute_difference_as_percent_of_the_mean_size": 17.0, "mean_absolute_difference_in_changes_between_members_as_percent_of_their_mean_size": 8.2}, "r²SCAN-D4 against ωB97M-V": {"on_each_member's_sign": {"agree": 4, "disagree": 0}, "on_each_pair's_order": {"agree": 5, "disagree": 0, "too_close_to_tell": 1}, "mean_difference": 5.18, "mean_absolute_difference_as_percent_of_the_mean_size": 4.5, "mean_absolute_difference_in_changes_between_members_as_percent_of_their_mean_size": 13.8}, "LC-ωPBE-D3(BJ) against ωB97M-V": {"on_each_member's_sign": {"agree": 4, "disagree": 0}, "on_each_pair's_order": {"agree": 5, "disagree": 0, "too_close_to_tell": 1}, "mean_difference": 13.7, "mean_absolute_difference_as_percent_of_the_mean_size": 11.9, "mean_absolute_difference_in_changes_between_members_as_percent_of_their_mean_size": 1.7}, "CCSD(T) against ωB97M-V": {"on_each_member's_sign": {"agree": 4, "disagree": 0}, "on_each_pair's_order": {"agree": 5, "disagree": 0, "too_close_to_tell": 1}, "mean_difference": 3.47, "mean_absolute_difference_as_percent_of_the_mean_size": 3.0, "mean_absolute_difference_in_changes_between_members_as_percent_of_their_mean_size": 9.9}, "ωB97M-V in C-PCM against ωB97M-V": {"on_each_member's_sign": {"agree": 4, "disagree": 0}, "on_each_pair's_order": {"agree": 5, "disagree": 0, "too_close_to_tell": 1}, "mean_difference": -4.45, "mean_absolute_difference_as_percent_of_the_mean_size": 3.9, "mean_absolute_difference_in_changes_between_members_as_percent_of_their_mean_size": 1.3}}}]}